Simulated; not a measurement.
{"material": "amorphous Si₅₅Mg₃₅Zr₁₀ oxide", "family": "silicate glasses and oxynitrides", "design": {"base": "Si", "second": "Zr", "second_percent": 10, "third": "Mg", "third_percent": 35, "fourth": null, "fourth_percent": 0, "nitrogen": 0}, "nominal_atomic_percent": {"Mg": 13.21, "O": 62.26, "Si": 20.75, "Zr": 3.77}, "method": "One cell of this glass, which learned potentials quenched from the melt and DFT then relaxed. One cell's values scatter about the glass's. Springs kept the hot anions from pairing. So fast a quench leaves more disorder than a real glass has, and the composition may really crystallise or unmix. VASP then calculated the cells in r²SCAN+rVV10 at one k-point, without spin. A cell counts as relaxed if no force is over 0.15 eV/Å. A learned potential proposes how the ions follow a strain or a field, and directions in which it slides are pinned. That can leave one cell's modulus a fifth too high. The moduli are Voigt's averages, an upper bound. Neighbours are counted within 1.32 times the cation's usual distance to its three nearest anions, and their means are over the cations. The mean bond length averages each kind of bond's median. The formation energy is from the elements' crystals and molecules, whose runs had their own cutoff and k-meshes, with no correction. The electrons' responses are plain r²SCAN's. The spectrum is of independent electrons on a finer mesh, with the empty bands raised by HSE06's shift. Tauc's line is fitted where α is 30,000 to 200,000 per cm, and no gap is given where it ends well below the cells' lowest transitions. The index is at 633 nm, from ε∞ in a finite field, with that spectrum's dispersion.", "check_against_measurements": {"summary": "Against measurements on dense films and bulk glasses of oxides and oxynitrides, this method's mean error, and its root-mean-square error in a change, were: density 1% low and 5% (45 cases); Young's modulus 18% low and 21% (29 cases); index 1% high and 3% (34 cases); dielectric constant κ 3% low and 37% (76 cases); Tauc gap 13% low and 23% (31 cases, and 1 with no value). Over amorphous materials of all sorts, they were 1% high and 2% for 50 bond lengths, and 1% high and 13% for 53 coordination numbers. No formation energy or thermal conductivity was compared.", "properties": {"density": {"bar": "met", "least_change_taken_as_resolved": "12%"}, "Young's modulus": {"bar": "missed, with an error in a change of 21% (23% among films), against a bar of 11% and 64% for predicting no change", "least_change_taken_as_resolved": "26%"}, "refractive index": {"bar": "missed, with an error in a change of 4.1% among films, against a bar of 3.5% and 19% for predicting no change", "least_change_taken_as_resolved": "7%"}, "dielectric constant κ": {"bar": "missed, with an error in a change of 37% (45% among films), against a bar of 15% and 90% for predicting no change", "least_change_taken_as_resolved": "57%"}, "Tauc gap": {"bar": "missed, with an error in a change of 23%, against a bar of 9% and 39% for predicting no change", "least_change_taken_as_resolved": "26%"}, "mean bond length": {"bar": "missed, with an error in a change of 2.7% among films, against a bar of 2% and 22% for predicting no change", "least_change_taken_as_resolved": "4%"}, "mean coordination number": {"bar": "missed, with an error in a change of 13% (15% among films), against a bar of 10% and 69% for predicting no change", "least_change_taken_as_resolved": "17%"}}}, "atoms_in_the_cell": {"Mg": 13, "O": 61, "Si": 20, "Zr": 4}, "density_g_per_cm3": 3.142, "youngs_modulus_gpa": 102.264, "mean_coordination": 4.649, "mean_bond_length_angstrom": 1.863, "formation_energy_ev_per_atom": -3.046, "static_dielectric_constant": 8.253, "refractive_index": 1.67, "tauc_gap_ev": 5.45, "bulk_modulus_gpa": 86.282, "shear_modulus_gpa": 39.258, "electronic_dielectric_constant": 2.742, "hse06_gap_between_levels_at_gamma_ev": 5.298, "failures": [], "structure_from_the_learned_potential": {"cubic_cell_side_angstrom": 10.558, "positions_angstrom": {"Mg": [[4.588, 10.245, 4.415], [5.392, 0.666, 1.886], [1.579, 5.038, 4.417], [8.702, 1.812, 1.06], [3.264, 8.178, 3.293], [3.942, 0.775, 8.722], [1.388, 7.652, 0.566], [2.7, 3.166, 1.736], [2.104, 0.309, 5.729], [1.734, 5.86, 7.741], [8.719, 6.879, 3.798], [10.543, 8.256, 6.418], [7.2, 5.744, 6.827]], "O": [[10.522, 0.868, 8.842], [5.23, 8.403, 3.716], [0.389, 1.128, 4.256], [6.561, 9.702, 1.005], [9.863, 2.901, 2.477], [0.269, 6.805, 2.056], [8.98, 3.591, 0.278], [5.6, 4.742, 3.567], [8.022, 5.187, 8.71], [4.973, 6.469, 5.514], [9.824, 8.802, 8.556], [8.147, 8.161, 0.118], [3.844, 5.418, 0.23], [10.297, 3.779, 8.585], [5.172, 7.785, 10.195], [7.848, 2.29, 4.487], [6.778, 1.759, 0.869], [6.004, 9.722, 8.733], [0.899, 4.892, 6.257], [5.946, 8.999, 6.083], [2.437, 1.481, 9.829], [3.084, 9.072, 5.227], [4.259, 7.953, 7.64], [9.191, 10.426, 0.193], [6.136, 0.529, 3.705], [4.331, 10.358, 10.48], [0.348, 10.148, 6.236], [8.026, 5.539, 2.425], [6.286, 4.305, 0.95], [5.585, 2.818, 9.37], [8.589, 4.309, 6.088], [1.46, 4.418, 0.812], [1.424, 1.52, 1.822], [7.332, 7.0, 5.03], [5.731, 4.603, 7.258], [1.277, 9.151, 2.398], [9.027, 8.575, 2.39], [3.211, 7.734, 1.33], [2.429, 4.196, 8.828], [7.141, 2.386, 7.166], [2.049, 2.245, 6.662], [1.736, 6.49, 9.632], [3.699, 4.05, 5.355], [1.677, 3.393, 3.446], [2.944, 10.172, 7.483], [3.611, 1.34, 4.923], [9.589, 1.898, 6.356], [8.36, 0.382, 2.402], [9.514, 6.565, 6.8], [3.695, 10.31, 2.521], [1.773, 7.65, 6.982], [5.621, 6.597, 1.81], [4.389, 2.448, 1.245], [10.375, 7.997, 4.422], [1.073, 9.448, 10.345], [8.587, 10.458, 4.931], [9.755, 5.844, 10.332], [4.536, 2.22, 7.232], [3.136, 6.022, 3.773], [10.06, 5.367, 4.234], [6.936, 7.428, 7.923]], "Si": [[10.314, 10.02, 9.55], [8.229, 2.714, 6.019], [3.513, 2.539, 5.963], [5.578, 9.34, 10.29], [2.348, 5.103, 10.166], [5.781, 8.51, 7.632], [5.908, 7.732, 4.973], [5.81, 3.146, 7.786], [5.737, 2.881, 0.44], [9.956, 0.582, 5.472], [7.683, 0.756, 3.85], [4.43, 6.857, 0.754], [4.389, 5.316, 4.531], [0.043, 8.26, 2.872], [9.936, 5.274, 5.881], [0.643, 2.213, 3.079], [8.243, 9.482, 1.219], [9.216, 4.48, 9.509], [3.009, 8.673, 6.846], [6.416, 5.26, 2.229]], "Zr": [[2.459, 10.544, 1.017], [1.228, 2.397, 8.517], [8.626, 7.224, 9.097], [9.933, 4.883, 1.719]]}}, "structure_relaxed_by_dft": {"cubic_cell_side_angstrom": 10.544, "positions_angstrom": {"Mg": [[4.585, 10.234, 4.408], [5.382, 0.666, 1.883], [1.573, 5.054, 4.407], [8.69, 1.796, 1.048], [3.259, 8.179, 3.279], [3.94, 0.779, 8.718], [1.373, 7.63, 0.554], [2.694, 3.159, 1.735], [2.105, 0.312, 5.711], [1.774, 5.853, 7.718], [8.71, 6.875, 3.798], [10.524, 8.246, 6.432], [7.194, 5.739, 6.812]], "O": [[10.5, 0.873, 8.821], [5.226, 8.401, 3.702], [0.393, 1.12, 4.255], [6.557, 9.678, 1.014], [9.834, 2.877, 2.476], [0.278, 6.791, 2.064], [8.97, 3.574, 0.289], [5.6, 4.741, 3.575], [8.0, 5.171, 8.702], [4.951, 6.48, 5.513], [9.8, 8.796, 8.533], [8.157, 8.152, 0.122], [3.834, 5.407, 0.234], [10.288, 3.778, 8.579], [5.177, 7.77, 10.17], [7.836, 2.292, 4.484], [6.767, 1.737, 0.848], [6.011, 9.721, 8.724], [0.907, 4.895, 6.254], [5.942, 9.002, 6.072], [2.428, 1.48, 9.815], [3.084, 9.068, 5.219], [4.258, 7.956, 7.637], [9.186, 10.416, 0.198], [6.128, 0.53, 3.696], [4.331, 10.345, 10.469], [0.358, 10.129, 6.236], [8.017, 5.539, 2.426], [6.285, 4.291, 0.962], [5.57, 2.829, 9.357], [8.578, 4.302, 6.087], [1.445, 4.4, 0.801], [1.431, 1.513, 1.826], [7.319, 6.987, 5.029], [5.724, 4.599, 7.219], [1.285, 9.143, 2.4], [9.023, 8.561, 2.404], [3.202, 7.741, 1.308], [2.438, 4.184, 8.803], [7.126, 2.373, 7.163], [2.034, 2.247, 6.628], [1.73, 6.475, 9.608], [3.687, 4.055, 5.346], [1.655, 3.409, 3.434], [2.945, 10.174, 7.474], [3.616, 1.34, 4.906], [9.585, 1.898, 6.354], [8.353, 0.375, 2.401], [9.49, 6.555, 6.806], [3.689, 10.294, 2.524], [1.772, 7.643, 6.978], [5.61, 6.589, 1.807], [4.381, 2.439, 1.245], [10.373, 7.972, 4.435], [1.063, 9.429, 10.331], [8.57, 10.442, 4.938], [9.735, 5.831, 10.334], [4.52, 2.219, 7.222], [3.133, 6.03, 3.756], [10.04, 5.353, 4.229], [6.93, 7.418, 7.907]], "Si": [[10.296, 10.01, 9.533], [8.219, 2.708, 6.021], [3.504, 2.541, 5.946], [5.581, 9.328, 10.279], [2.341, 5.086, 10.147], [5.782, 8.51, 7.623], [5.898, 7.731, 4.964], [5.795, 3.147, 7.771], [5.73, 2.873, 0.438], [9.948, 0.576, 5.474], [7.674, 0.757, 3.85], [4.423, 6.851, 0.746], [4.381, 5.32, 4.529], [0.056, 8.248, 2.884], [9.925, 5.266, 5.882], [0.639, 2.206, 3.075], [8.24, 9.469, 1.228], [9.197, 4.466, 9.505], [3.005, 8.672, 6.841], [6.411, 5.257, 2.233]], "Zr": [[2.457, 10.516, 1.015], [1.228, 2.393, 8.494], [8.616, 7.206, 9.076], [9.919, 4.866, 1.735]]}}, "run_times": ["melt and quench on the learned potential PET-MAD-S 1.6 (with VASP's single points, to correct its pressure), 6 runs (98 to 103 atoms): 3,268 to 10,056 s each on 4 vCPUs (AMD EPYC, Intel Xeon).", "r²SCAN+rVV10 relaxation in VASP, 6 runs (98 to 103 atoms): 189 to 374 s each on 16 vCPUs (AMD EPYC).", "r²SCAN response to a field in VASP, 4 runs (98 to 101 atoms): 616 to 1,595 s each on 16 vCPUs (AMD EPYC, Intel Xeon).", "r²SCAN response to a field in VASP (again, by damped steps, as the Born charges had missed their sum rule) (101 atoms): 1,040 s on 16 vCPUs (Intel Xeon).", "r²SCAN+rVV10 force constants in VASP, 4 runs (98 to 101 atoms): 400 to 516 s each on 16 vCPUs (AMD EPYC, Intel Xeon).", "r²SCAN+rVV10 elastic constants in VASP, 6 runs (98 to 103 atoms): 715 to 997 s each on 16 vCPUs (AMD EPYC).", "HSE06 levels in VASP, 4 runs (98 to 101 atoms): 125 to 268 s each on 16 vCPUs (AMD EPYC, Intel Xeon).", "r²SCAN optical spectrum in VASP, 4 runs (98 to 101 atoms): 584 to 699 s each on 16 vCPUs (AMD EPYC)."]}